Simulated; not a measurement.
{"formula": "AgMnF4", "space_group": "P2_1/c", "property": "electric field gradients and quadrupole couplings", "method": {"name": "r²SCAN+U (U = 1.7 eV on Mn)", "program": "dft", "known_error": "In our tests on 74 crystals, none a known magnet or with a U, 83 quadrupole couplings lay typically 10% from the measured ones, but small ones can be far off, and in four salts with nearly degenerate d orbitals Fe's Mössbauer splittings were mostly 1.6 to 3 times too large."}, "notes": ["The gradients are for atoms at rest. Vzz is the tensor's principal value of largest size. A coupling is the size of eQVzz/h, for the isotope's tabulated quadrupole moment Q (Stone, IAEA, INDC(NDS)-0833, 2021). A site's number counts its element's sites in the structure's order.", "The gradients are those of the magnetic state, whose order, uneven filling of the orbitals or slight distortion can give a site a gradient or an asymmetry that the structure's symmetry forbids. Where it makes a site's atoms differ, the largest is given. An NQR line leaves out the hyperfine field of that order, which would split it.", "The remaining notes are on the crystal's structure and ground state.", "In our tests on five chlorides and bromides, the gap in r²SCAN with a U was up to 1.5 eV too narrow. We have tested no fluoride, whose gap may be several eV too narrow.", "r²SCAN+U can choose the wrong magnetic order, or give one to a crystal that really has none."], "caution": "Some of these results are doubtful; see the notes after them.", "structure": {"cell": {"a": 5.61, "b": 5.257, "c": 5.319, "beta": 95.07}, "sites": [["Ag", "2a", 0, 0, 0], ["Mn", "2d", 0.5, 0, 0.5], ["F", "4e", 0.2012, 0.1307, 0.4064], ["F", "4e", 0.3809, 0.8303, 0.7744]], "relaxed_in": "r²SCAN+U (U = 1.7 eV on Mn)", "starting_structure": "a calculated one, made by putting other elements into a structure from the Materials Project or the Crystallography Open Database and relaxing it with the learned potential PET-OMat"}, "values": {"sites": {"Ag": {"Vzz_1e21_V_per_m2": 6.71, "asymmetry": 0.85}, "Mn": {"Vzz_1e21_V_per_m2": -2.21, "asymmetry": 0.42, "Vzz_axis": "at 84° to its shortest bond (to F)", "isotope": "55Mn", "quadrupole_coupling_size_MHz": 17.7, "highest_NQR_line_MHz": 5.14}, "F1": {"Vzz_1e21_V_per_m2": 10.9, "asymmetry": 0.55}, "F2": {"Vzz_1e21_V_per_m2": 10.0, "asymmetry": 0.3}}}, "ground_state": {"method": "r²SCAN+U", "program": "dft", "energy_above_hull_meV_per_atom": 0, "magnetic_order": "ferromagnetic", "kind_of_order_is_decided_in_this_method": false}, "notes_on_the_results": {"notes": ["By Löwdin's projections, Mn's d orbitals hold 4.88 electrons, and dxy + dx²−y² − (dxz + dyz)/2 − dz² is −0.44, with z along the axis of Vzz. These counts move charge from anions to cations, so they compare only between sites with like neighbours, and to about 0.03 electron. A positive imbalance makes Vzz more positive, but uneven p orbitals, which aren't counted, often outweigh it.", "Where the asymmetry is near 1, Vzz's sign and axis say little.", "The remaining notes are on the crystal's structure and ground state.", "The crystal's relaxation moved far from the starting structure.", "The magnetic order is undecided, since the lowest states are too close to rank with confidence.", "The gap depends on the order: in r²SCAN+U and on the same k-points, another state, with opposed spins and no net moment, has a gap that is 0.19 eV wider.", "The electrons with a U may settle in several states, and this is the lowest that a search found in this cell."]}, "run_times": {"this_property": ["r²SCAN+U single point with electric field gradients (12 atoms, 256 k-points, spin-polarised): 20 s on 16 vCPUs (AMD EPYC).", "r²SCAN+U single point (12 atoms, 256 k-points, spin-polarised): 27 s on 16 vCPUs (AMD EPYC).", "Together these used 13 vCPU-minutes."]}}